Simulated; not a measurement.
{"formula": "PbTaSe2", "space_group": "P-6m2", "property": "relaxed structure and ground state", "method": {"name": "rev-vdW-DF2", "program": "VASP 6.6.1", "in_general": "The crystal is relaxed with density functional theory in VASP, a plane-wave PAW code, using rev-vdW-DF2, a nonlocal van der Waals functional, with spin. DFT starts from a learned potential's guess (PET-MAD or PET-OMat) where that lies near the starting structure, and from the starting structure too where the guess goes far. A few collinear magnetic orders are tried wherever a moment survives, and the relaxation keeps the starting symmetry unless such an order lowers it. All this is at 0 K, for perfectly ordered crystals, without zero-point energy, spin–orbit coupling or a Hubbard U. VASP gives the energies, forces and stresses, and our own optimiser moves the atoms and the cell, with the stress corrected for the finite cutoff."}, "structure": {"cell": {"a": 3.457, "c": 9.43}, "sites": [["Pb", "1a", 0, 0, 0], ["Ta", "1d", "1/3", "2/3", 0.5], ["Se", "2g", 0, 0, 0.3236]], "relaxed_in": "rev-vdW-DF2", "starting_structure": "a measured one from the Crystallography Open Database", "before_relaxation": {"space_group": "P-6m2", "cell": {"a": 3.44, "c": 9.35}, "sites": [["Pb", "1a", 0, 0, 0], ["Ta", "1d", "1/3", "2/3", 0.5], ["Se", "2g", 0, 0, 0.31]]}}, "values": {"volume_Å3_per_atom": 24.39, "density_g_per_cm3": 9.29, "formation_energy_eV_per_atom": -0.664, "band_gap_eV": 0.0, "magnetic_order": "none"}, "measured": ["Measured at an unlisted temperature: a = 3.440 Å and c = 9.350 Å (Physica B and C (Netherland) 99, 121, 1980; COD 1537921). The relaxed volume is 1.9% larger. In the measured cell, the relaxed fractional coordinates put every atom within 0.13 Å of its measured place. One Pb atom's 2 nearest Se in the measured crystal lie at a mean of 2.90 Å, and in the relaxed one the same atoms lie at a mean of 3.05 Å. One Ta atom's 6 nearest Se in the measured crystal lie at a mean of 2.66 Å, and in the relaxed one the same atoms lie at a mean of 2.60 Å. Either the calculation or the measurement may be at fault, since published coordinates are often much less sure than the cell."], "notes_on_the_results": {"notes": ["Relaxed PbTaSe₂: space group P-6m2, 4 atoms in the primitive cell, 24.39 Å³ per atom, 9.29 g/cm³", "Neighbours: Pb has 2 Se at 3.05 Å (180° apart) and 6 Pb at 3.46 Å. Ta has 6 Se at 2.60 Å and 6 Ta at 3.46 Å [TaSe₆ trigonal prism]. Se has 3 Ta at 2.60 Å and 1 Pb at 3.05 Å.", "DFT ends in this structure both from the starting structure and from a learned potential's guess.", "Formation energy: −0.664 eV per atom, from fcc Pb (space group Fm-3m), bcc Ta (space group Im-3m) and trigonal Se (space group P3_121).", "Magnetism: no moments. No lower state came from starting with parallel spins.", "Band gap (rev-vdW-DF2): none, so it is a metal. The density of states at the Fermi level, averaged over about 0.1 eV, is 0.48 per eV per atom."]}, "run_times": {"this_calculation": ["VASP, rev-vdW-DF2 single point, 4 runs (4 atoms, light settings): from 22 s (324 k-points) to 50 s (324 k-points, spin-polarised) on 16 vCPUs, summing to 2.4 min.", "The learned potential PET-OMat, finite-difference Hessian to precondition DFT's relaxation, 3 runs (4 atoms): 7 s each on 4 vCPUs (Intel Xeon), summing to 21 s.", "VASP, rev-vdW-DF2 relaxation, 3 runs (4 atoms): from 51 s (147 k-points, 4 steps) to 2.9 min (1,536 k-points, 3 steps) on 16 vCPUs (AMD EPYC), summing to 5.0 min.", "VASP, rev-vdW-DF2 single point with band energies (4 atoms, 605 k-points, bands at 120 k-points): 66 s on 16 vCPUs (Intel Xeon).", "Together these used 2.3 vCPU-hours."]}}